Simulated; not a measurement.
{"formula": "Mg5NiAg6", "space_group": "Immm", "property": "optical response and colour of a metal", "method": {"name": "r²SCAN", "program": "dft", "known_error": "In our tests on 21 metals, its reflectance near 633 nm missed the measured one by 4 percentage points in the median, but by 19 to 28 in copper, TiN and AuAl₂, and in an earlier test by 38 in VN."}, "notes": ["The spectrum is that of independent particles, without local fields or spin–orbit coupling. The free electrons' damping isn't calculated, but taken as 0.1 eV. The transitions between bands are smeared by 0.1 eV, and their lifetimes, which would smooth peaks and dips, are left out.", "A reflectance is a flat surface's at normal incidence, and the colour is that of its mirror reflection in daylight. They and ε are means over polarisations. The film is free-standing and has that mean ε, and the sunlight is AM1.5G. The sphere is far smaller than the wavelength, and a value for a range is a mean over photon energy. The dip is the lowest clear local minimum from 390 to 750 nm, and its place is only rough.", "r²SCAN puts the filled d bands of Ag too high, so any transitions from them begin too low, in a true metal by some tenths of an eV.", "The lowest plasmon is taken as the first energy at which ε₁ rises through zero with an ε₂ under 2, or under 5 if that zero is sharp. The strongest peak of energy loss can lie far higher. Over 8 eV ε₁ often grazes zero, so the plasmon can be many eV wide, and another zero could have counted. Its energy hasn't been tested against measurement."], "values": {"unscreened_plasma_energy_of_free_electrons_eV": 6.42, "least_unscreened_plasma_energy_over_polarisations_eV": 6.07, "polarisation_of_plasmon_and_onset": "along a", "lowest_plasmon_eV": 8.31, "interband_onset_eV": null, "reflectance_percent": {"450 nm": 73, "550 nm": 68, "633 nm": 78, "650 nm": 79}, "permittivity_at_633_nm": {"ε1": -17, "ε2": 11}, "dip_in_reflectance": {"wavelength_nm": 520, "reflectance_percent": 67}, "interband_ε2": {"0.5 eV": 67, "0.75 eV": 43, "1 eV": 31, "1.25 eV": 29, "1.5 eV": 20, "2 eV": 10, "3 eV": 6.1, "5 eV": 2.9}, "plasmonic_quality_−ε1/ε2_at_633_nm": 1.5, "colour_CIELAB": {"L*": 87, "a*": 6, "b*": -1, "C*": 6}, "sunlight_absorbed_by_an_opaque_piece_percent": 21, "daylight_through_a_10_nm_film_percent": 30, "width_of_hyperbolic_range_eV": 0.0, "absorption_of_a_small_sphere_in_water_um2_per_um3": {"400 to 700 nm": 16, "700 to 1350 nm": 2.7}, "mean_interband_ε2_from_800_to_2500_nm": 35}, "structure": {"cell": {"a": 4.581, "b": 6.521, "c": 13.782}, "sites": [["Mg", "2a", 0, 0, 0], ["Mg", "4i", 0, 0, 0.3291], ["Mg", "4j", 0.5, 0, 0.166], ["Ni", "2d", 0.5, 0, 0.5], ["Ag", "4h", 0, 0.2313, 0.5], ["Ag", "8l", 0, 0.2616, 0.1583]], "relaxed_in": "r²SCAN", "starting_structure": "a calculated one from the Alexandria database"}, "ground_state": {"method": "r²SCAN", "program": "dft", "energy_above_hull_meV_per_atom": 70, "magnetic_order": "none"}, "notes_on_the_results": {"notes": ["The free electrons' plasma energy is 6.42 eV (6.8 along a, 6.3 along b and 6.1 along c). The plasmon is given for light polarised along a, where the crystal conducts best. With the transitions between bands, the lowest plasmon lies at 8.31 eV, where that polarisation's ε₁ rises through zero and ε₂, with the free electrons' part, is 1.4.", "For light polarised along a, the ε₂ of the transitions between bands is already over 1 at 0.3 eV, the lowest energy that is looked at, so no onset is given. A clear window, in which it stays under 1 just above the plasmon, is looked for only where the plasmon lies under 5 eV.", "At 633 nm, depending on the polarisation, it reflects 76% along a, 79% along b and 80% along c, a contrast of 3 points by the unrounded values.", "The absorption of a small sphere of it in water has no strong, clear peak between 0.5 and 5 eV, but rises to 150 μm² per μm³ by 5 eV. The sphere's plasmon needs ε₁ near −3.5 and a small ε₂."]}, "run_times": {"this_property": ["r²SCAN single point with independent-particle optics (12 atoms, 320 k-points, 160-point k-mesh for the optics, 161 bands, k·p interpolation between the k-points): 2.8 min on 4 vCPUs (AMD EPYC)."]}}